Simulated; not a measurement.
{"what": "The passage of one Ir atom through monolayer h-BN with a single B vacancy, at 4% biaxial tension.", "series": ["Metals through monolayer h-BN with a single B vacancy, at 4% biaxial tension (the metal changes)", "Ir through monolayer h-BN with a single B vacancy, under biaxial tension (the strain changes)"], "method": "Plane-wave PAW DFT in our DFT code, with a smooth cutoff about 570 eV, Gaussian smearing of 0.01 eV, a dipole correction and a search for lower electronic states at each minimum and top. Structures, and every value that names no other method, are from r²SCAN+rVV10 on Γ alone, at its own lattice constant. The values of HSE06+rVV10, rev-vdW-DF2, RPBE are single points at those structures, and not their own minima or saddles. HSE06's rVV10 has our DFT code's own fitted damping. RPBE has no dispersion. The periodic cell is neutral, with one guest, and the sheet free-standing, with no substrate, metal film or field. Energies are static, with no zero-point or thermal terms, and with collinear spin and no spin–orbit coupling.", "search": "The learned potential PET-MAD-S 1.6 proposed the structures: it dropped the atom on up to ten spots of each face (or of one, where they're alike) and put it at 16 random places in the sheet, all within 2.3 Å of the defect's middle, and relaxed 9 ways through, of which 1 had its minima relaxed in DFT. The minima and tops given here were then relaxed in r²SCAN+rVV10, with every atom free and the cell fixed, the tops by a climbing elastic band. The atom was also dropped into the widest channel in r²SCAN+rVV10 itself. The path is the lowest over all those hops, which may be joined through copies by symmetry. Hops that looked far lower than the highest weren't climbed. No path was tried on which the atom stays behind in place of one of the sheet's, so a lower route may exist.", "lab_check": "The barriers are unchecked, as we found no measured one for a metal's passage through a known opening. Against related measurements, mostly on supported sheets or bulk crystals, r²SCAN+rVV10 missed two of our marks. Taking a top under the free atom's energy plus 0.3 eV as passable, it gave 4 of 5 reported outcomes (3 of them inferred with DFT's help), but not the only one that was blocked, Au at bilayer silica. For K on graphene it gave a binding 46% (0.46 eV) stronger, and a height just over 7% lower, than those on graphite, against marks of 25% and 7%. It met our marks on 6 bond lengths in graphene's holes (1.2% off on average; 4 are EXAFS fits of N-doped carbon powders) and on adatoms' sites and magnetism (5 of 6 right, but not Co's site).", "known_errors": "The search can miss a lower path or minimum. A second one, with other random starts and twice the effort, moved 5 of 58 random cases' barriers by over 0.1 eV: one down by 0.4 eV (53%), and four up by 8 to 14%. Another learned potential led DFT to a barrier over 0.1 eV lower in 2 of 27 (by 4 to 5%), and to such a deeper minimum in 1 of 28 (by 7% of its binding). Cells about twice as large moved 10 barriers by 0.05 eV on average (1.5% of their mean, but 45% of the smallest), and their binding energies by up to 7%, though the cases that depend most on the k-mesh weren't among them. In 4 cases VASP, on the same structures, differed by up to 0.02 eV in the barrier (at most 8%) and up to 0.13 eV in the binding energy (29% of that one).", "definitions": "A minimum counts if the guest has pulled none of the sheet's atoms from its place and lies within 3.1 Å of the defect's axis, or else only where no other was found. A landing is the lowest such one that an atom dropped from that side relaxed into, which can lie within the sheet, or at which the proposed paths stopped at over 0.5 Å from the middle on that side, if the way from there has the same top. A barrier is the path's top over that landing, so it leaves out the energy to get away again afterwards. The binding energy is the free atom's and the empty sheet's, less that of the deepest minimum that counts, which needn't lie on the path. A height is over the sheet's middle plane, as that lies about the atom. The solid metal is fcc Ir.", "empty_sheet": {"cell": "N36B35", "unstrained_lattice_constant_A": 2.499, "faces_are_alike": true, "widest_straight_channel_radius_to_the_nuclei_A": 1.78, "buckling_A": 0.0, "cell_moment_muB": {"r²SCAN+rVV10": 1.0, "HSE06+rVV10": 1.0, "rev-vdW-DF2": 1.0, "RPBE": 1.0}, "highest_filled_and_lowest_empty_level_from_the_upper_vacuum_eV": {"r²SCAN+rVV10": [-6.18, -4.76], "HSE06+rVV10": [-6.73, -4.39]}, "about": "This is the lowest form that was found from starts near the plain cut. One whose atoms have hopped to other sites could be lower.", "largest_move_as_the_opening_relaxed_A": 0.3}, "free_atom_moment_muB": {"r²SCAN+rVV10": 3.0, "HSE06+rVV10": 3.0, "rev-vdW-DF2": 3.0, "RPBE": 3.0}, "outcome": "In r²SCAN+rVV10 the opening holds the atom 8.1 eV more tightly than the perfect sheet does, so getting away costs more than passing.", "energies": {"barrier_from_above_eV": {"r²SCAN+rVV10": 1.12, "HSE06+rVV10": 1.17, "rev-vdW-DF2": 1.1, "RPBE": 1.3}, "binding_energy_eV": {"r²SCAN+rVV10": 9.4, "HSE06+rVV10": 9.58, "rev-vdW-DF2": 9.85, "RPBE": 8.61}, "top_over_the_free_atom_eV": {"r²SCAN+rVV10": -8.28, "HSE06+rVV10": -8.41, "rev-vdW-DF2": -8.76, "RPBE": -7.31}, "deepest_minimum_over_the_solid_metal_eV": {"r²SCAN+rVV10": -1.82}, "top_over_the_solid_metal_eV": {"r²SCAN+rVV10": -0.69}, "deepest_minimum_over_an_adatom_on_the_perfect_sheet_eV": {"r²SCAN+rVV10": -8.08, "HSE06+rVV10": -8.29, "rev-vdW-DF2": -8.28, "RPBE": -7.84}, "top_over_an_adatom_on_the_perfect_sheet_eV": {"r²SCAN+rVV10": -6.96, "HSE06+rVV10": -7.12, "rev-vdW-DF2": -7.18, "RPBE": -6.54}}, "agreement": {"barrier_from_above": "The 4 functionals span 0.20 eV (18% of r²SCAN+rVV10's value), and agree on the sign.", "binding_energy": "The 4 functionals span 1.24 eV (13% of r²SCAN+rVV10's value), and agree on the sign.", "top_over_the_free_atom": "The 4 functionals span 1.45 eV (18% of r²SCAN+rVV10's value), and agree on the sign."}, "rates": {"about": "log₁₀ of the passages a second of an atom at the upper landing, by Arrhenius's law with an assumed, and not calculated, attempt frequency of 10¹³ per second. It leaves out getting away on the far side, and the atom's leaving by easier ways.", "at_100_C": {"r²SCAN+rVV10": -2.1, "HSE06+rVV10": -2.8, "rev-vdW-DF2": -1.9, "RPBE": -4.6, "spread_in_decades": 2.7}, "at_400_C": {"r²SCAN+rVV10": 4.6, "HSE06+rVV10": 4.2, "rev-vdW-DF2": 4.8, "RPBE": 3.3, "spread_in_decades": 1.5}}, "landing_from_above": {"height_A": 0.88, "nearest_neighbours_A": {"N": [1.91, 1.91, 1.91]}, "guest_hirshfeld_moment_muB": 0.0, "guest_bader_charge_e": 0.91, "largest_move_of_a_sheet_atom_A": 0.21, "cell_moment_muB": {"r²SCAN+rVV10": 0.0, "HSE06+rVV10": 0.0, "rev-vdW-DF2": 0.0, "RPBE": 0.0}, "highest_filled_and_lowest_empty_level_from_the_upper_vacuum_eV": {"r²SCAN+rVV10": [-5.19, -2.88], "HSE06+rVV10": [-5.86, -2.49]}}, "top_of_the_path": {"height_A": 0.0, "nearest_neighbours_A": {"N": [1.84, 1.84, 1.84]}, "guest_hirshfeld_moment_muB": 0.0, "guest_bader_charge_e": 0.93, "largest_move_of_a_sheet_atom_A": 0.08, "cell_moment_muB": {"r²SCAN+rVV10": 0.0, "HSE06+rVV10": 0.0, "rev-vdW-DF2": 0.0, "RPBE": 0.0}, "highest_filled_and_lowest_empty_level_from_the_upper_vacuum_eV": {"r²SCAN+rVV10": [-4.66, -3.1], "HSE06+rVV10": [-5.36, -2.68]}, "energy_of_bending_the_sheet_alone_eV": 0.41}, "path": {"about": "From above to below, in r²SCAN+rVV10. Energies count from the landing from above, and the images' include the smearing's entropy.", "steps": [{"minimum_eV": 0.0, "height_A": 0.88, "nearest_neighbours_A": {"N": [1.91, 1.91, 1.91]}}, {"hop": "climbed", "top_eV": 1.12, "images_height_A": [0.88, 0.69, 0.0, -0.67, -0.88], "images_eV": [0.0, 0.14, 1.12, 0.16, 0.0], "images_cell_moment_muB": [0, 0, 0, 0, 0]}, {"minimum_eV": 0.0, "height_A": -0.88, "nearest_neighbours_A": {"N": [1.91, 1.91, 1.91]}}], "crosses_this_far_from_the_axis_A": 0.0}, "structures": {"about": "Cartesian positions in Å, from r²SCAN+rVV10, of the guest and of 24 of the sheet's atoms about its way.", "cell": [[15.596, 0.0, 0.0], [-7.798, 13.507, 0.0], [0.0, 0.0, 14.0]], "empty": ["N 1.55 -0.91 0.00", "B -1.35 2.31 0.00", "N -0.01 1.80 0.00", "N -1.32 3.81 0.00", "B 1.33 -2.32 0.00", "N 2.64 -3.05 0.00", "B 2.66 0.01 0.00", "N 3.95 -0.76 0.00", "B 1.34 2.30 0.00", "N 2.62 1.51 0.00", "B 0.00 4.53 0.00", "N 1.31 3.80 0.00", "B 3.93 -2.27 0.00", "B 3.91 2.26 0.00", "N -3.95 -0.76 0.00", "B -3.92 -2.26 0.00", "N -2.63 -3.04 0.00", "B -2.66 0.02 0.00", "N -1.54 -0.89 0.00", "B -3.92 2.26 0.00", "N -2.62 1.52 0.00", "B 0.00 -4.52 0.00", "B -1.32 -2.31 0.00", "N 0.00 -3.03 0.00"], "landing_from_above": ["Ir 0.00 0.00 0.98", "N 1.51 -0.87 0.21", "B -1.33 2.34 0.07", "N 0.00 1.74 0.20", "N -1.32 3.81 -0.02", "B 1.36 -2.32 0.07", "N 2.64 -3.05 -0.01", "B 2.69 -0.02 0.07", "N 3.96 -0.76 -0.01", "B 1.33 2.34 0.07", "N 2.61 1.51 0.06", "B 0.00 4.54 -0.02", "N 1.32 3.81 -0.02", "B 3.93 -2.27 -0.02", "B 3.91 2.26 0.01", "N -3.96 -0.76 -0.02", "B -3.93 -2.27 -0.02", "N -2.64 -3.05 -0.02", "B -2.69 -0.02 0.07", "N -1.51 -0.87 0.20", "B -3.91 2.26 0.01", "N -2.61 1.51 0.06", "B 0.00 -4.51 0.01", "B -1.36 -2.32 0.07", "N 0.00 -3.02 0.06"], "top_of_the_path": ["Ir 0.00 0.00 0.00", "N 1.59 -0.92 0.00", "B -1.35 2.38 0.00", "N 0.00 1.84 0.00", "N -1.33 3.85 0.00", "B 1.39 -2.36 0.00", "N 2.67 -3.07 0.00", "B 2.73 -0.02 0.00", "N 4.00 -0.77 0.00", "B 1.35 2.38 0.00", "N 2.62 1.51 0.00", "B 0.00 4.56 0.00", "N 1.33 3.85 0.00", "B 3.95 -2.28 0.00", "B 3.92 2.26 0.00", "N -4.00 -0.77 0.00", "B -3.95 -2.28 0.00", "N -2.67 -3.07 0.00", "B -2.73 -0.02 0.00", "N -1.59 -0.92 0.00", "B -3.92 2.26 0.00", "N -2.62 1.51 0.00", "B 0.00 -4.52 0.00", "B -1.39 -2.36 0.00", "N 0.00 -3.02 0.00"]}, "run_times": ["relaxation with r²SCAN+rVV10 in our DFT code (2 atoms): 4 s on 8 vCPUs (AMD EPYC).", "starting structures, relaxed by the learned potential PET-MAD-S 1.6 (71 atoms): 55 s on 4 vCPUs (AMD EPYC).", "r²SCAN+rVV10 relaxations in our DFT code, with searches for lower electronic states, 17 runs (71 to 72 atoms): 83 to 261 s each on 16 vCPUs (AMD EPYC).", "a search for resting places and paths, by the learned potential PET-MAD-S 1.6 (72 atoms): 297 s on 8 vCPUs (Intel Xeon).", "r²SCAN+rVV10 climbing elastic band in our DFT code, with a search for lower electronic states at its top (72 atoms): 215 s on 16 vCPUs (AMD EPYC).", "single points in our DFT code, with searches for lower electronic states, by r²SCAN+rVV10, rev-vdW-DF2, RPBE, 4 runs (1 to 72 atoms): 115 to 203 s each on 16 vCPUs (AMD EPYC).", "HSE06+rVV10 single point in our DFT code, started from r²SCAN+rVV10's, with searches for lower electronic states, 4 runs (1 to 72 atoms): 19 to 32 s each on one H200.", "single points in our DFT code, with searches for lower electronic states, by r²SCAN+rVV10 (71 atoms): 63 s on 16 vCPUs (AMD EPYC).", "r²SCAN+rVV10 relaxation of the solid metal in our DFT code (1 atoms): 9 s on 8 vCPUs (AMD EPYC)."]}